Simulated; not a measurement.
{"formula": "Co5Zn2GaB2", "space_group": "P4/mbm", "property": "electric field gradients and quadrupole couplings", "method": {"name": "r²SCAN", "program": "dft", "known_error": "In our tests on 74 crystals, 83 quadrupole couplings of various elements lay typically 10% from the measured ones, and within 25% four times in five, though small ones can be far off."}, "notes": ["The gradients are for atoms at rest. Vzz is the tensor's principal value of largest size. A coupling is the size of eQVzz/h, for the isotope's tabulated quadrupole moment Q (Stone, IAEA, INDC(NDS)-0833, 2021). A site's number counts its element's sites in the structure's order.", "The remaining notes are on the crystal's structure and ground state.", "r²SCAN puts the magnetic metals Cr, Fe and Co too low in energy beside many of their compounds, so one that has been made can seem unstable, most of all where that element is among its competing phases."], "caution": "Some of these results are doubtful; see the notes after them.", "values": {"sites": {"Co1": {"Vzz_1e21_V_per_m2": 2.18, "asymmetry": 0.54, "isotope": "59Co", "quadrupole_coupling_size_MHz": 22.2, "highest_NQR_line_MHz": 4.61}, "Co2": {"Vzz_1e21_V_per_m2": 0.87, "asymmetry": 0.51, "isotope": "59Co", "quadrupole_coupling_size_MHz": 8.82, "highest_NQR_line_MHz": 1.84}, "Zn": {"Vzz_1e21_V_per_m2": -1.0, "asymmetry": 0.95, "isotope": "67Zn", "quadrupole_coupling_size_MHz": 2.96, "highest_NQR_line_MHz": 0.79}, "Ga": {"Vzz_1e21_V_per_m2": 2.26, "asymmetry": 0.0, "Vzz_axis": "along c", "isotope": "69Ga", "quadrupole_coupling_size_MHz": 9.33, "highest_NQR_line_MHz": 4.66}, "B": {"Vzz_1e21_V_per_m2": 0.43, "asymmetry": 0.5, "isotope": "11B", "quadrupole_coupling_size_MHz": 0.423, "highest_NQR_line_MHz": 0.22}}}, "structure": {"cell": {"a": 8.657, "c": 2.696}, "sites": [["Co", "2c", 0, 0.5, 0.5], ["Co", "8j", 0.0693, 0.2189, 0.5], ["Zn", "4g", 0.177, 0.677, 0], ["Ga", "2a", 0, 0, 0], ["B", "4g", 0.3759, 0.8759, 0]], "relaxed_in": "r²SCAN", "starting_structure": "a calculated one from the Alexandria database"}, "ground_state": {"method": "r²SCAN", "program": "dft", "energy_above_hull_meV_per_atom": 68, "magnetic_order": "none"}, "notes_on_the_results": {"notes": ["By Löwdin's projections, Ga's p orbital along the axis of Vzz holds 0.80 electrons, and the two across it 0.97 each on average. These counts move charge from anions to cations, so they compare only between sites with like neighbours, and to about 0.03 electron. In our tests an imbalance of under 0.2 electron followed the gradient poorly.", "At Co1, Co2, Zn and B, a coarser mesh of k-points may change the gradient by up to a quarter, or by 0.04 × 10²¹ V/m² where it is small.", "Where the asymmetry is near 1, Vzz's sign and axis say little."]}, "run_times": {"this_property": ["r²SCAN single point with electric field gradients, 2 runs (20 atoms): 18 s (450 k-points) and 31 s (936 k-points) on 16 vCPUs (Intel Xeon).", "r²SCAN single point (20 atoms, 450 k-points): 23 s on 16 vCPUs (Intel Xeon).", "Together these used 19 vCPU-minutes."]}}